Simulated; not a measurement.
{"formula": "VMoGaC", "space_group": "P6_3mc", "property": "electric field gradients and quadrupole couplings", "method": {"name": "r²SCAN", "program": "dft", "known_error": "In our tests on 74 crystals, none a known magnet or with a U, 83 quadrupole couplings lay typically 10% from the measured ones, but small ones can be far off, and in four salts with nearly degenerate d orbitals Fe's Mössbauer splittings were mostly 1.6 to 3 times too large."}, "notes": ["The gradients are for atoms at rest. Vzz is the tensor's principal value of largest size. A coupling is the size of eQVzz/h, for the isotope's tabulated quadrupole moment Q (Stone, IAEA, INDC(NDS)-0833, 2021).", "The gradients are those of the magnetic state, whose order, uneven filling of the orbitals or slight distortion can give a site a gradient or an asymmetry that the structure's symmetry forbids. Where it makes a site's atoms differ, the largest is given. An NQR line leaves out the hyperfine field of that order, which would split it."], "caution": "Some of these results are doubtful; see the notes after them.", "structure": {"cell": {"a": 2.991, "c": 12.904}, "sites": [["V", "2b", "1/3", "2/3", 0], ["Mo", "2b", "1/3", "2/3", 0.3243], ["Ga", "2b", "1/3", "2/3", 0.659], ["C", "2a", 0, 0, 0.4188]], "relaxed_in": "r²SCAN", "starting_structure": "a calculated one from the Open Quantum Materials Database"}, "values": {"sites": {"V": {"Vzz_1e21_V_per_m2": 0.91, "asymmetry": 0.0, "isotope": "51V", "quadrupole_coupling_size_MHz": 1.14, "highest_NQR_line_MHz": 0.244}, "Mo": {"Vzz_1e21_V_per_m2": 1.58, "asymmetry": 0.0, "isotope": "95Mo", "quadrupole_coupling_size_MHz": 0.842, "highest_NQR_line_MHz": 0.253}, "Ga": {"Vzz_1e21_V_per_m2": -12.6, "asymmetry": 0.0, "Vzz_axis": "along c", "isotope": "69Ga", "quadrupole_coupling_size_MHz": 52.2, "highest_NQR_line_MHz": 26.1}, "C": {"Vzz_1e21_V_per_m2": -0.02}}}, "ground_state": {"method": "r²SCAN", "program": "dft", "energy_above_hull_meV_per_atom": 32, "magnetic_order": "antiferromagnetic"}, "notes_on_the_results": {"notes": ["By Löwdin's projections, Ga's p orbital along the axis of Vzz holds 0.98 electrons, and the two across it 0.66 each on average. These counts move charge from anions to cations, so they compare only between sites with like neighbours, and to about 0.03 electron. In our tests such counts followed large changes of a gradient, but not always those of about 10%.", "At V, Mo and C, a coarser mesh of k-points may change the gradient by up to a quarter, or by 0.04 × 10²¹ V/m² where it is small.", "At C the asymmetry comes out as 0.00. Only Vzz is given as a value, and it shows only that the gradient is near zero, since in a metal so small a one may be mostly the k-mesh's noise.", "The remaining notes are on the crystal's structure and ground state.", "DFT often gives a metal weak moments that the real one lacks, so this one's may not be real."]}, "run_times": {"this_property": ["r²SCAN single point with electric field gradients, 2 runs (8 atoms, spin-polarised): 55 s (2,205 k-points) and 2.1 min (5,103 k-points) on 16 vCPUs (AMD EPYC).", "r²SCAN single point (8 atoms, 1,156 k-points, spin-polarised): 38 s on 16 vCPUs (AMD EPYC).", "Together these used 59 vCPU-minutes."]}}